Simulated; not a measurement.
{"formula": "CoIF2", "space_group": "C2/m", "property": "magnetic ground state among collinear orders", "method": {"name": "r²SCAN+U+rVV10 (U = 2.3 eV on Co)", "program": "dft", "known_error": "On oxides and halides with a U in our tests, it told rightly whether a magnet has a net moment or is an antiferromagnet in 158 of 184, missed measured ordered moments by 0.3 μB on average, and gave an order to 10 of 11 that really have none. Its competing phases and elements may have used any of our builds. Put on one zero, their energies agreed within 0.13 meV per atom in nine of ten, but about one magnetic run in fifty ended in another state."}, "notes": ["The moments are spins alone, and a site's is that within a sphere whose radius is about 0.4 of its atom's shortest bond.", "The values with spin–orbit coupling rest on a further run, with no atom moved and the spins started along c. All the others leave it out.", "With a U, an order of the d orbitals can distort a crystal far more than it really does."], "caution": "Some of these results are doubtful; see the notes after them.", "structure": {"cell": {"a": 5.443, "b": 3.37, "c": 7.801, "beta": 91.58}, "sites": [["Co", "2a", 0, 0, 0], ["I", "2c", 0, 0, 0.5], ["F", "4i", 0.3394, 0, 0.1129]], "relaxed_in": "r²SCAN+U+rVV10 (U = 2.3 eV on Co)", "starting_structure": "a calculated one from the Alexandria database"}, "values": {"magnetic_order": "antiferromagnetic", "kind_of_order_is_decided_in_this_method": false, "net_moment_μB_per_formula_unit": 0.0, "site_moments_μB": {"Co": [2.64, -2.64]}, "with_spin_orbit": {"sizes_of_spin_moments_μB": {"Co": 2.63}}, "without_it_on_the_same_k_points": {"sizes_of_spin_moments_μB": {"Co": 2.64}}, "list_of_orders_from_another_structure_or_filling": [{"order": "the ground state's order (spins opposed in 2/3 of the Co–Co pairs at 3.24 Å, 1/3 at 5.60 Å and 2/3 at 9.02 Å)", "energy_meV_per_magnetic_atom": -1.5}, {"order": "spins opposed in 2/3 of the Co–Co pairs at 3.24 Å, 1/3 at 5.60 Å and 1/3 at 9.02 Å", "energy_meV_per_magnetic_atom": -1.5}, {"order": "spins opposed in 2/3 of the Co–Co pairs at 3.24 Å, 1/3 at 5.60 Å and half at 9.02 Å", "energy_meV_per_magnetic_atom": -1.5}, {"order": "spins opposed in 2/3 of the Co–Co pairs at 3.24 Å, 2/3 at 5.60 Å and 2/3 at 9.02 Å", "energy_meV_per_magnetic_atom": -1.3}, {"order": "parallel spins", "energy_meV_per_magnetic_atom": 0}]}, "ground_state": {"method": "r²SCAN+U+rVV10", "program": "dft", "energy_above_hull_meV_per_atom": 161}, "notes_on_the_results": {"notes": ["By their coarse meshes of k-points, the list's energies can be several meV off.", "The runs in the list of orders had another structure, spin state or filling of the orbitals than the ground state, so their energies don't measure the coupling of its spins.", "The crystal's relaxation began in space group R-3m with 4 atoms in the primitive cell, and didn't keep that symmetry.", "The magnetic order is undecided, since the lowest states are too close to rank with confidence. One of them has a net moment of 3.0 μB per formula unit, and the values are for another. Spins are opposed in half of the Co–Co pairs at 3.20 Å and in all at 3.37 Å. The spins form (011) layers 1.6 Å apart, two up and two down.", "This is the lowest state found from 13 collinear starts. The list's distances and energies, per Co, are from rougher runs with fewer k-points, on the structure to which parallel spins first relaxed. With the two compared states relaxed and with the full k-points, this state lies 2.5 meV per Co below parallel spins. The list leaves out further states, from −1.3 up.", "Parallel spins gain 132 meV per Co by a distortion that changes the crystal's symmetry, to which an opposed order led, and the comparison allows for that.", "The electrons with a U may settle in several states, and this is the lowest that a search found in this cell. The orbitals with a U have less symmetry than the starting structure, and the atoms were free to follow.", "The crystal comes out as a metal with its U, which suits insulators: a U favours moments, and an order of charges or orbitals that would open a gap can be missed."]}}